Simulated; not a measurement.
{"formula": "CoCuSb2", "space_group": "P-3m1", "property": "Bader charges", "method": {"name": "r²SCAN, with Bader's analysis of the density", "program": "our DFT code", "known_error": "In our tests on over 100 crystals, our DFT code's and VASP's mean charges of an element differed by 0.01 e in the median, and by about 0.3 e at most, in perchlorates, where our DFT code's match a calculation with all the electrons."}, "notes": ["A Bader charge is not an oxidation state: in a salt it's usually smaller, and in an alloy it also counts how the atoms share the space.", "Our own script averages the atoms' charges, and gives any maximum of the density on a bond between two like atoms of a non-metal or metalloid to those atoms.", "Electrons between the atoms, as in an electride, count as an atom's unless the density has a maximum there.", "The values leave out spin–orbit coupling.", "The remaining notes are on the crystal's structure and ground state.", "r²SCAN puts the magnetic metals Cr, Fe and Co too low in energy beside many of their compounds, so one that has been made can seem unstable, most of all where that element is among its competing phases."], "caution": "The crystal's structure or ground state is in some doubt; see the notes after the results.", "values": {"mean_charges_e": {"Co": -0.24, "Cu": 0.02, "Sb": 0.11}, "mean_basin_volumes_Å3": {"Co": 12.7, "Cu": 13.4, "Sb": 22.6}}, "structure": {"cell": {"a": 4.003, "c": 5.143}, "sites": [["Co", "1a", 0, 0, 0], ["Cu", "1b", 0, 0, 0.5], ["Sb", "2d", "1/3", "2/3", 0.2203]], "relaxed_in": "r²SCAN", "starting_structure": "a calculated one, made by putting other elements into a structure from the Materials Project or the Crystallography Open Database and relaxing it with the learned potential PET-OMat"}, "ground_state": {"method": "r²SCAN", "program": "our DFT code", "energy_above_hull_meV_per_atom": 91, "magnetic_order": "ferromagnetic", "kind_of_order_is_decided_in_this_method": false}, "notes_on_the_results": {"notes": ["The remaining notes are on the crystal's structure and ground state.", "The magnetic order is undecided, since the lowest states are too close to rank with confidence. DFT often gives a metal weak moments that the real one lacks, so this one's may not be real."]}, "run_times": {"this_property": ["Our DFT code, r²SCAN single point with Bader charges (4 atoms, 3,757 k-points, spin-polarised): 56 s on 16 vCPUs (Intel Xeon)."]}}